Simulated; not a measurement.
{"material": "amorphous Hf₂Y₂O₇ on GaN", "family": "amorphous insulators on GaN and silicon carbide", "design": {"channel": "GaN", "host": "Y", "guest": "Hf", "share": 0.5, "nitrogen": 0}, "what": "one periodic stack of partly crystallised Hf₂Y₂O₇ and GaN(0001), with two interfaces", "formula": "Ga120Hf18Y18H18N120O72", "method": "Quenched from the melt with the learned potential PET-MAD, and partly relaxed in r²SCAN with the channel's inner planes held. The barriers use this stack's line-up, HSE06 edges for the channel, and dielectric-dependent PBE0 edges for the vibrating glass. The channel is two mirrored halves, whose backs are capped with hydrogen and face each other across a gap.", "check_against_measurements": {"summary": "Barriers for holes were compared with 18 photoemission values from three groups, mostly of simple oxides on GaN. A change of insulator within one group's values was 0.63 eV off, against 1.03 eV for predicting no change, but among the metal oxides alone it was hardly better than predicting no change. Barriers for electrons failed the same check (1.6 eV off, no better than no change), and oxynitrides, the interface's own dipole and the other properties are unchecked.", "properties": {"barrier for holes": {"bar": "missed, with an error in a change of 0.63 eV, where 0.5 was allowed and predicting no change gives 1.03", "least_change_taken_as_resolved": "0.65 eV"}}, "failed": {"barrier for electrons": "an error in a change of 1.63 eV, against a bar of 0.50 and 1.60 for predicting no change"}}, "known_limit": "Against 12 measured cases on GaN and SiC, ten of this method's conduction edges were within about 0.8 eV, as often high as low. MgO's was about 3 eV too low, and that of an oxide of Al and Ti 1.5 eV too high. So a change in the barrier for electrons between insulators was no better than predicting none.", "caveats": ["By our own rule, a cell is partly crystallised if its cations' strongest Bragg peak is over half a perfect crystal's. Glassy ones have 0.15 to 0.4 of it, and some lie between.", "The hybrid's gaps of these glasses can miss those of real films by about 2 eV either way. Silica's is 9.9 eV against a measured 8.9 (Afanas'ev and Stesmans, 2000), and MgO's barriers on GaN are 2.3 eV for holes and 0.1 for electrons, against a measured 1.2 and 2.8 (Supardan and colleagues, 2019)."], "against_photoemission": "This very pair wasn't compared. In the check's HfO₂ on GaN, the barrier for holes is 0.31 eV above the median of 2 series of measurements (whose values span 1.3 eV). This design may miss by another amount.", "quench_ps": 13.8, "partly_crystallised": true, "strongest_bragg_peak_of_the_cations": 0.569, "barriers_ev": {"electrons": 1.709, "holes": 1.321}, "r2scan_gap_at_one_k_point_ev": 2.2, "largest_force_left_ev_angstrom": 0.062, "structure_from_learned_potential": {"lattice_angstrom": [[9.567, 5.524, 0.0], [-9.567, 5.524, 0.0], [0.0, 0.0, 44.751]], "sites_fractional": [["Ga", 0.9989, 0.4996, 0.6272], ["Ga", 0.166, 0.833, 0.627], ["Ga", 0.9993, 0.9987, 0.6269], ["Ga", 0.1639, 0.3306, 0.6275], ["Ga", 0.3332, 0.6681, 0.6275], ["Ga", 0.3319, 0.1643, 0.6273], ["Ga", 0.4999, 0.4993, 0.6268], ["Ga", 0.666, 0.8329, 0.6276], ["Ga", 0.4977, 0.9984, 0.6263], ["Ga", 0.6666, 0.3365, 0.6263], ["Ga", 0.8315, 0.6647, 0.6271], ["Ga", 0.8345, 0.1653, 0.6267], ["N", 0.1671, 0.6671, 0.6129], ["N", 0.3311, 0.9989, 0.6124], ["N", 0.1647, 0.1658, 0.6128], ["N", 0.3315, 0.4992, 0.6135], ["N", 0.4988, 0.832, 0.6125], ["N", 0.4985, 0.3326, 0.6125], ["N", 0.6662, 0.6651, 0.6128], ["N", 0.8325, 0.9978, 0.6127], ["N", 0.667, 0.1679, 0.6132], ["N", 0.8343, 0.501, 0.6124], ["N", 0.9983, 0.8314, 0.6128], ["N", 0.9999, 0.3327, 0.6126], ["Ga", 0.167, 0.6668, 0.5692], ["Ga", 0.3329, 0.9999, 0.569], ["Ga", 0.1664, 0.1667, 0.5692], ["Ga", 0.333, 0.4999, 0.5694], ["Ga", 0.4999, 0.8329, 0.5691], ["Ga", 0.4998, 0.3332, 0.569], ["Ga", 0.6668, 0.6665, 0.5692], ["Ga", 0.8331, 0.9995, 0.5691], ["Ga", 0.6669, 0.1669, 0.5693], ["Ga", 0.8338, 0.5003, 0.5689], ["Ga", 0.9998, 0.833, 0.5692], ["Ga", 0.0002, 0.3333, 0.5691], ["N", 0.0, 0.5, 0.5546], ["N", 0.1667, 0.8333, 0.5546], ["N", 0.0, 0.0, 0.5546], ["N", 0.1667, 0.3333, 0.5546], ["N", 0.3333, 0.6667, 0.5546], ["N", 0.3333, 0.1667, 0.5546], ["N", 0.5, 0.5, 0.5546], ["N", 0.6667, 0.8333, 0.5546], ["N", 0.5, 0.0, 0.5546], ["N", 0.6667, 0.3333, 0.5546], ["N", 0.8333, 0.6667, 0.5546], ["N", 0.8333, 0.1667, 0.5546], ["Ga", 0.0, 0.5, 0.5109], ["Ga", 0.1667, 0.8333, 0.5109], ["Ga", 0.0, 0.0, 0.5109], ["Ga", 0.1667, 0.3333, 0.5109], ["Ga", 0.3333, 0.6667, 0.5109], ["Ga", 0.3333, 0.1667, 0.5109], ["Ga", 0.5, 0.5, 0.5109], ["Ga", 0.6667, 0.8333, 0.5109], ["Ga", 0.5, 0.0, 0.5109], ["Ga", 0.6667, 0.3333, 0.5109], ["Ga", 0.8333, 0.6667, 0.5109], ["Ga", 0.8333, 0.1667, 0.5109], ["N", 0.1667, 0.6667, 0.4966], ["N", 0.3333, 1.0, 0.4966], ["N", 0.1667, 0.1667, 0.4966], ["N", 0.3333, 0.5, 0.4966], ["N", 0.5, 0.8333, 0.4966], ["N", 0.5, 0.3333, 0.4966], ["N", 0.6667, 0.6667, 0.4966], ["N", 0.8333, 1.0, 0.4966], ["N", 0.6667, 0.1667, 0.4966], ["N", 0.8333, 0.5, 0.4966], ["N", 0.0, 0.8333, 0.4966], ["N", 1.0, 0.3333, 0.4966], ["Ga", 0.1667, 0.6667, 0.4529], ["Ga", 0.3333, 1.0, 0.4529], ["Ga", 0.1667, 0.1667, 0.4529], ["Ga", 0.3333, 0.5, 0.4529], ["Ga", 0.5, 0.8333, 0.4529], ["Ga", 0.5, 0.3333, 0.4529], ["Ga", 0.6667, 0.6667, 0.4529], ["Ga", 0.8333, 1.0, 0.4529], ["Ga", 0.6667, 0.1667, 0.4529], ["Ga", 0.8333, 0.5, 0.4529], ["Ga", 0.0, 0.8333, 0.4529], ["Ga", 1.0, 0.3333, 0.4529], ["N", 0.0, 0.5, 0.4386], ["N", 0.1667, 0.8333, 0.4386], ["N", 0.0, 0.0, 0.4386], ["N", 0.1667, 0.3333, 0.4386], ["N", 0.3333, 0.6667, 0.4386], ["N", 0.3333, 0.1667, 0.4386], ["N", 0.5, 0.5, 0.4386], ["N", 0.6667, 0.8333, 0.4386], ["N", 0.5, 0.0, 0.4386], ["N", 0.6667, 0.3333, 0.4386], ["N", 0.8333, 0.6667, 0.4386], ["N", 0.8333, 0.1667, 0.4386], ["Ga", 0.0, 0.5, 0.3948], ["Ga", 0.1667, 0.8333, 0.3948], ["Ga", 0.0, 0.0, 0.3948], ["Ga", 0.1667, 0.3333, 0.3948], ["Ga", 0.3333, 0.6667, 0.3948], ["Ga", 0.3333, 0.1667, 0.3948], ["Ga", 0.5, 0.5, 0.3948], ["Ga", 0.6667, 0.8333, 0.3948], ["Ga", 0.5, 0.0, 0.3948], ["Ga", 0.6667, 0.3333, 0.3948], ["Ga", 0.8333, 0.6667, 0.3948], ["Ga", 0.8333, 0.1667, 0.3948], ["N", 0.1667, 0.6667, 0.3805], ["N", 0.3333, 1.0, 0.3805], ["N", 0.1667, 0.1667, 0.3805], ["N", 0.3333, 0.5, 0.3805], ["N", 0.5, 0.8333, 0.3805], ["N", 0.5, 0.3333, 0.3805], ["N", 0.6667, 0.6667, 0.3805], ["N", 0.8333, 1.0, 0.3805], ["N", 0.6667, 0.1667, 0.3805], ["N", 0.8333, 0.5, 0.3805], ["N", 0.0, 0.8333, 0.3805], ["N", 1.0, 0.3333, 0.3805], ["H", 0.3333, 1.0, 0.3577], ["H", 0.1667, 0.1667, 0.3577], ["H", 0.3333, 0.5, 0.3577], ["H", 0.5, 0.8333, 0.3577], ["H", 0.6667, 0.6667, 0.3577], ["H", 0.6667, 0.1667, 0.3577], ["H", 0.8333, 0.5, 0.3577], ["H", 0.0, 0.8333, 0.3577], ["H", 1.0, 0.3333, 0.3577], ["Ga", 0.0034, 0.5025, 0.9997], ["Ga", 0.167, 0.8299, 0.001], ["Ga", 0.0063, 0.0006, 0.9998], ["Ga", 0.1717, 0.3346, 0.9998], ["Ga", 0.3396, 0.6694, 0.0004], ["Ga", 0.3366, 0.1681, 0.0009], ["Ga", 0.5045, 0.5053, 0.9991], ["Ga", 0.6706, 0.84, 0.9998], ["Ga", 0.4995, 0.0012, 1.0], ["Ga", 0.6694, 0.334, 0.0077], ["Ga", 0.8363, 0.6701, 0.9984], ["Ga", 0.8391, 0.1689, 0.9997], ["N", 0.1701, 0.6659, 0.0148], ["N", 0.3335, 0.9999, 0.0147], ["N", 0.1709, 0.1697, 0.0148], ["N", 0.337, 0.5006, 0.0146], ["N", 0.5026, 0.8368, 0.0148], ["N", 0.5033, 0.3367, 0.0145], ["N", 0.6709, 0.6714, 0.0135], ["N", 0.8398, 0.0031, 0.0142], ["N", 0.671, 0.1675, 0.0149], ["N", 0.8366, 0.5021, 0.0143], ["N", 0.0014, 0.8328, 0.0148], ["N", 0.0039, 0.336, 0.0137], ["Ga", 0.1676, 0.6668, 0.0581], ["Ga", 0.3332, 0.9996, 0.0581], ["Ga", 0.1666, 0.167, 0.058], ["Ga", 0.3336, 0.5, 0.0579], ["Ga", 0.5003, 0.8334, 0.058], ["Ga", 0.4986, 0.334, 0.0588], ["Ga", 0.6675, 0.6676, 0.0573], ["Ga", 0.8344, 0.0, 0.0577], ["Ga", 0.6673, 0.1649, 0.0589], ["Ga", 0.8358, 0.5025, 0.0586], ["Ga", 0.0001, 0.8335, 0.0579], ["Ga", 0.0007, 0.3337, 0.0576], ["N", 0.0, 0.5, 0.0723], ["N", 0.1667, 0.8333, 0.0723], ["N", 0.0, 0.0, 0.0723], ["N", 0.1667, 0.3333, 0.0723], ["N", 0.3333, 0.6667, 0.0723], ["N", 0.3333, 0.1667, 0.0723], ["N", 0.5, 0.5, 0.0723], ["N", 0.6667, 0.8333, 0.0723], ["N", 0.5, 0.0, 0.0723], ["N", 0.6667, 0.3333, 0.0723], ["N", 0.8333, 0.6667, 0.0723], ["N", 0.8333, 0.1667, 0.0723], ["Ga", 0.0, 0.5, 0.1161], ["Ga", 0.1667, 0.8333, 0.1161], ["Ga", 0.0, 0.0, 0.1161], ["Ga", 0.1667, 0.3333, 0.1161], ["Ga", 0.3333, 0.6667, 0.1161], ["Ga", 0.3333, 0.1667, 0.1161], ["Ga", 0.5, 0.5, 0.1161], ["Ga", 0.6667, 0.8333, 0.1161], ["Ga", 0.5, 0.0, 0.1161], ["Ga", 0.6667, 0.3333, 0.1161], ["Ga", 0.8333, 0.6667, 0.1161], ["Ga", 0.8333, 0.1667, 0.1161], ["N", 0.1667, 0.6667, 0.1304], ["N", 0.3333, 1.0, 0.1304], ["N", 0.1667, 0.1667, 0.1304], ["N", 0.3333, 0.5, 0.1304], ["N", 0.5, 0.8333, 0.1304], ["N", 0.5, 0.3333, 0.1304], ["N", 0.6667, 0.6667, 0.1304], ["N", 0.8333, 1.0, 0.1304], ["N", 0.6667, 0.1667, 0.1304], ["N", 0.8333, 0.5, 0.1304], ["N", 0.0, 0.8333, 0.1304], ["N", 1.0, 0.3333, 0.1304], ["Ga", 0.1667, 0.6667, 0.1741], ["Ga", 0.3333, 1.0, 0.1741], ["Ga", 0.1667, 0.1667, 0.1741], ["Ga", 0.3333, 0.5, 0.1741], ["Ga", 0.5, 0.8333, 0.1741], ["Ga", 0.5, 0.3333, 0.1741], ["Ga", 0.6667, 0.6667, 0.1741], ["Ga", 0.8333, 1.0, 0.1741], ["Ga", 0.6667, 0.1667, 0.1741], ["Ga", 0.8333, 0.5, 0.1741], ["Ga", 0.0, 0.8333, 0.1741], ["Ga", 1.0, 0.3333, 0.1741], ["N", 0.0, 0.5, 0.1884], ["N", 0.1667, 0.8333, 0.1884], ["N", 0.0, 0.0, 0.1884], ["N", 0.1667, 0.3333, 0.1884], ["N", 0.3333, 0.6667, 0.1884], ["N", 0.3333, 0.1667, 0.1884], ["N", 0.5, 0.5, 0.1884], ["N", 0.6667, 0.8333, 0.1884], ["N", 0.5, 0.0, 0.1884], ["N", 0.6667, 0.3333, 0.1884], ["N", 0.8333, 0.6667, 0.1884], ["N", 0.8333, 0.1667, 0.1884], ["Ga", 0.0, 0.5, 0.2321], ["Ga", 0.1667, 0.8333, 0.2321], ["Ga", 0.0, 0.0, 0.2321], ["Ga", 0.1667, 0.3333, 0.2321], ["Ga", 0.3333, 0.6667, 0.2321], ["Ga", 0.3333, 0.1667, 0.2321], ["Ga", 0.5, 0.5, 0.2321], ["Ga", 0.6667, 0.8333, 0.2321], ["Ga", 0.5, 0.0, 0.2321], ["Ga", 0.6667, 0.3333, 0.2321], ["Ga", 0.8333, 0.6667, 0.2321], ["Ga", 0.8333, 0.1667, 0.2321], ["N", 0.1667, 0.6667, 0.2464], ["N", 0.3333, 1.0, 0.2464], ["N", 0.1667, 0.1667, 0.2464], ["N", 0.3333, 0.5, 0.2464], ["N", 0.5, 0.8333, 0.2464], ["N", 0.5, 0.3333, 0.2464], ["N", 0.6667, 0.6667, 0.2464], ["N", 0.8333, 1.0, 0.2464], ["N", 0.6667, 0.1667, 0.2464], ["N", 0.8333, 0.5, 0.2464], ["N", 0.0, 0.8333, 0.2464], ["N", 1.0, 0.3333, 0.2464], ["H", 0.3333, 1.0, 0.2692], ["H", 0.1667, 0.1667, 0.2692], ["H", 0.3333, 0.5, 0.2692], ["H", 0.5, 0.8333, 0.2692], ["H", 0.6667, 0.6667, 0.2692], ["H", 0.6667, 0.1667, 0.2692], ["H", 0.8333, 0.5, 0.2692], ["H", 0.0, 0.8333, 0.2692], ["H", 1.0, 0.3333, 0.2692], ["O", 0.3335, 0.5101, 0.9069], ["Y", 0.5184, 0.2258, 0.7515], ["Y", 0.5536, 0.6882, 0.9284], ["Y", 0.5154, 0.1782, 0.8746], ["Hf", 0.9975, 0.8292, 0.6915], ["Hf", 0.6938, 0.9907, 0.8676], ["O", 0.055, 0.8457, 0.9077], ["Hf", 0.0482, 0.6544, 0.8262], ["O", 0.1594, 0.8217, 0.9597], ["O", 0.1813, 0.1426, 0.9081], ["O", 0.509, 0.9878, 0.8524], ["Hf", 0.3377, 0.3214, 0.6932], ["Y", 0.3393, 0.8203, 0.8846], ["O", 0.6838, 0.6765, 0.8953], ["O", 0.0551, 0.3565, 0.9022], ["O", 0.3296, 0.6641, 0.6703], ["O", 0.1892, 0.8254, 0.8482], ["O", 0.705, 0.3565, 0.8504], ["O", 0.8365, 0.6616, 0.6695], ["O", 0.1712, 0.338, 0.9577], ["Y", 0.1366, 0.0321, 0.759], ["O", 0.8519, 0.6581, 0.9586], ["O", 0.1631, 0.3296, 0.6704], ["O", 0.3259, 0.1753, 0.6677], ["O", 0.9816, 0.9681, 0.8433], ["O", 0.6485, 0.6427, 0.7195], ["O", 0.1573, 0.8335, 0.6688], ["O", 0.3536, 0.4948, 0.7959], ["O", 0.3448, 0.6556, 0.9594], ["O", 0.1722, 0.641, 0.7263], ["Hf", 0.0506, 0.6779, 0.7514], ["O", 0.1886, 0.2043, 0.7265], ["O", 0.1426, 0.8699, 0.7277], ["Hf", 0.1805, 0.514, 0.9369], ["O", 0.0411, 0.0129, 0.9594], ["O", 0.6768, 0.3538, 0.6677], ["Hf", 0.8353, 0.8116, 0.8191], ["O", 0.8466, 0.1614, 0.8484], ["O", 0.0131, 0.4982, 0.6677], ["O", 0.4446, 0.8552, 0.7919], ["O", 0.6645, 0.8632, 0.9592], ["O", 0.5292, 0.365, 0.8963], ["O", 0.6816, 0.1574, 0.8988], ["Hf", 0.5085, 0.6735, 0.6944], ["Y", 0.3507, 0.9621, 0.8118], ["Y", 0.5919, 0.9501, 0.7554], ["O", 0.3497, 0.1511, 0.8406], ["O", 0.1619, 0.6408, 0.9067], ["Y", 0.155, 0.0004, 0.8697], ["O", 0.3422, 0.1707, 0.9598], ["O", 0.5038, 0.0522, 0.7258], ["O", 0.5678, 0.5071, 0.837], ["O", 0.3356, 0.0647, 0.7735], ["O", 0.1329, 0.7851, 0.7901], ["O", 0.4834, 0.7996, 0.7218], ["Hf", 0.6879, 0.5269, 0.8753], ["O", 0.034, 0.3534, 0.7246], ["O", 0.8366, 0.1568, 0.6679], ["Y", 0.9997, 0.1485, 0.9287], ["O", 0.946, 0.5133, 0.7822], ["Y", 0.8676, 0.3431, 0.8779], ["Hf", 0.661, 0.0261, 0.9353], ["O", 0.5085, 0.3584, 0.7169], ["Y", 0.4849, 0.7043, 0.8129], ["Hf", 0.8652, 0.3035, 0.7557], ["Y", 0.7209, 0.4434, 0.8053], ["Hf", 0.209, 0.4751, 0.869], ["Y", 0.0127, 0.1647, 0.8189], ["O", 0.0196, 0.5192, 0.9582], ["O", 0.8384, 0.1623, 0.9585], ["Hf", 0.7836, 0.7675, 0.7505], ["O", 0.7879, 0.1196, 0.732], ["O", 0.6903, 0.2323, 0.7804], ["Hf", 0.9848, 0.6623, 0.9295], ["O", 0.5181, 0.0286, 0.9601], ["O", 0.9365, 0.948, 0.7861], ["O", 0.9974, 0.9865, 0.6686], ["O", 0.688, 0.8423, 0.8386], ["O", 0.3278, 0.4919, 0.7158], ["O", 0.2076, 0.3207, 0.8468], ["O", 0.6567, 0.8007, 0.7759], ["Y", 0.3698, 0.3382, 0.9284], ["O", 0.5392, 0.8646, 0.9044], ["Y", 0.209, 0.3788, 0.7586], ["Y", 0.3373, 0.8685, 0.7004], ["O", 0.8052, 0.6655, 0.7848], ["Hf", 0.378, 0.3422, 0.8176], ["Y", 0.9665, 0.1309, 0.7005], ["O", 0.7542, 0.367, 0.7255], ["Y", 0.6698, 0.1692, 0.6905], ["O", 0.9303, 0.9271, 0.725], ["O", 0.8529, 0.5239, 0.8989], ["O", 0.4942, 0.4967, 0.6689], ["O", 0.8762, 0.6554, 0.839], ["O", 0.3347, 0.0123, 0.9014], ["O", 0.0502, 0.4944, 0.8472], ["Hf", 0.1993, 0.9949, 0.9374], ["O", 0.517, 0.3564, 0.7875], ["O", 0.8876, 0.6576, 0.726], ["O", 0.8128, 0.0161, 0.904], ["O", 0.5055, 0.5056, 0.9584], ["Hf", 0.1533, 0.4986, 0.6933], ["O", 0.6463, 0.8111, 0.6677], ["O", 0.2048, 0.2163, 0.7906], ["Hf", 0.7061, 0.4951, 0.7001], ["O", 0.9995, 0.2843, 0.7824], ["O", 0.4926, 0.0003, 0.667], ["O", 0.3455, 0.6619, 0.8528]]}, "structure_after_r2scan": {"lattice_angstrom": [[9.567, 5.524, 0.0], [-9.567, 5.524, 0.0], [0.0, 0.0, 44.751]], "sites_fractional": [["Ga", 0.9974, 0.4988, 0.6268], ["Ga", 0.1637, 0.8323, 0.6269], ["Ga", 0.9975, 0.9982, 0.6268], ["Ga", 0.162, 0.3301, 0.6272], ["Ga", 0.3311, 0.6672, 0.6273], ["Ga", 0.3301, 0.164, 0.6269], ["Ga", 0.4976, 0.4985, 0.6267], ["Ga", 0.6637, 0.8316, 0.6274], ["Ga", 0.4958, 0.9975, 0.6261], ["Ga", 0.6649, 0.3361, 0.6262], ["Ga", 0.8298, 0.664, 0.627], ["Ga", 0.8327, 0.1646, 0.6268], ["N", 0.1653, 0.6667, 0.6128], ["N", 0.3292, 0.9983, 0.6123], ["N", 0.1629, 0.1653, 0.6126], ["N", 0.3296, 0.4987, 0.6134], ["N", 0.497, 0.8312, 0.6123], ["N", 0.497, 0.3323, 0.6124], ["N", 0.6644, 0.6642, 0.6127], ["N", 0.8307, 0.9971, 0.6127], ["N", 0.6655, 0.1674, 0.6132], ["N", 0.8327, 0.5005, 0.6123], ["N", 0.9964, 0.831, 0.6128], ["N", 0.9981, 0.3319, 0.6125], ["Ga", 0.1669, 0.6669, 0.5692], ["Ga", 0.3327, 0.9998, 0.569], ["Ga", 0.1661, 0.1666, 0.5692], ["Ga", 0.3327, 0.4999, 0.5694], ["Ga", 0.4996, 0.8329, 0.5691], ["Ga", 0.4996, 0.3333, 0.569], ["Ga", 0.6666, 0.6664, 0.5692], ["Ga", 0.833, 0.9995, 0.5692], ["Ga", 0.6667, 0.1669, 0.5693], ["Ga", 0.8336, 0.5004, 0.5689], ["Ga", 0.9995, 0.833, 0.5692], ["Ga", 1.0, 0.3332, 0.5691], ["N", 0.0, 0.5, 0.5546], ["N", 0.1667, 0.8333, 0.5546], ["N", 0.0, 0.0, 0.5546], ["N", 0.1667, 0.3333, 0.5546], ["N", 0.3333, 0.6667, 0.5546], ["N", 0.3333, 0.1667, 0.5546], ["N", 0.5, 0.5, 0.5546], ["N", 0.6667, 0.8333, 0.5546], ["N", 0.5, 0.0, 0.5546], ["N", 0.6667, 0.3333, 0.5546], ["N", 0.8333, 0.6667, 0.5546], ["N", 0.8333, 0.1667, 0.5546], ["Ga", 0.0, 0.5, 0.5109], ["Ga", 0.1667, 0.8333, 0.5109], ["Ga", 0.0, 0.0, 0.5109], ["Ga", 0.1667, 0.3333, 0.5109], ["Ga", 0.3333, 0.6667, 0.5109], ["Ga", 0.3333, 0.1667, 0.5109], ["Ga", 0.5, 0.5, 0.5109], ["Ga", 0.6667, 0.8333, 0.5109], ["Ga", 0.5, 0.0, 0.5109], ["Ga", 0.6667, 0.3333, 0.5109], ["Ga", 0.8333, 0.6667, 0.5109], ["Ga", 0.8333, 0.1667, 0.5109], ["N", 0.1667, 0.6667, 0.4966], ["N", 0.3333, 1.0, 0.4966], ["N", 0.1667, 0.1667, 0.4966], ["N", 0.3333, 0.5, 0.4966], ["N", 0.5, 0.8333, 0.4966], ["N", 0.5, 0.3333, 0.4966], ["N", 0.6667, 0.6667, 0.4966], ["N", 0.8333, 1.0, 0.4966], ["N", 0.6667, 0.1667, 0.4966], ["N", 0.8333, 0.5, 0.4966], ["N", 0.0, 0.8333, 0.4966], ["N", 1.0, 0.3333, 0.4966], ["Ga", 0.1667, 0.6667, 0.4529], ["Ga", 0.3333, 1.0, 0.4529], ["Ga", 0.1667, 0.1667, 0.4529], ["Ga", 0.3333, 0.5, 0.4529], ["Ga", 0.5, 0.8333, 0.4529], ["Ga", 0.5, 0.3333, 0.4529], ["Ga", 0.6667, 0.6667, 0.4529], ["Ga", 0.8333, 1.0, 0.4529], ["Ga", 0.6667, 0.1667, 0.4529], ["Ga", 0.8333, 0.5, 0.4529], ["Ga", 0.0, 0.8333, 0.4529], ["Ga", 1.0, 0.3333, 0.4529], ["N", 0.0, 0.5, 0.4386], ["N", 0.1667, 0.8333, 0.4386], ["N", 0.0, 0.0, 0.4386], ["N", 0.1667, 0.3333, 0.4386], ["N", 0.3333, 0.6667, 0.4386], ["N", 0.3333, 0.1667, 0.4386], ["N", 0.5, 0.5, 0.4386], ["N", 0.6667, 0.8333, 0.4386], ["N", 0.5, 0.0, 0.4386], ["N", 0.6667, 0.3333, 0.4386], ["N", 0.8333, 0.6667, 0.4386], ["N", 0.8333, 0.1667, 0.4386], ["Ga", 0.0, 0.5, 0.3948], ["Ga", 0.1667, 0.8333, 0.3948], ["Ga", 0.0, 0.0, 0.3948], ["Ga", 0.1667, 0.3333, 0.3948], ["Ga", 0.3333, 0.6667, 0.3948], ["Ga", 0.3333, 0.1667, 0.3948], ["Ga", 0.5, 0.5, 0.3948], ["Ga", 0.6667, 0.8333, 0.3948], ["Ga", 0.5, 0.0, 0.3948], ["Ga", 0.6667, 0.3333, 0.3948], ["Ga", 0.8333, 0.6667, 0.3948], ["Ga", 0.8333, 0.1667, 0.3948], ["N", 0.1667, 0.6667, 0.3805], ["N", 0.3333, 1.0, 0.3805], ["N", 0.1667, 0.1667, 0.3805], ["N", 0.3333, 0.5, 0.3805], ["N", 0.5, 0.8333, 0.3805], ["N", 0.5, 0.3333, 0.3805], ["N", 0.6667, 0.6667, 0.3805], ["N", 0.8333, 1.0, 0.3805], ["N", 0.6667, 0.1667, 0.3805], ["N", 0.8333, 0.5, 0.3805], ["N", 0.0, 0.8333, 0.3805], ["N", 1.0, 0.3333, 0.3805], ["H", 0.3333, 1.0, 0.3577], ["H", 0.1667, 0.1667, 0.3577], ["H", 0.3333, 0.5, 0.3577], ["H", 0.5, 0.8333, 0.3577], ["H", 0.6667, 0.6667, 0.3577], ["H", 0.6667, 0.1667, 0.3577], ["H", 0.8333, 0.5, 0.3577], ["H", 0.0, 0.8333, 0.3577], ["H", 1.0, 0.3333, 0.3577], ["Ga", 0.0027, 0.5021, 0.9996], ["Ga", 0.1664, 0.8296, 0.0008], ["Ga", 0.0054, 0.9999, 0.9996], ["Ga", 0.1707, 0.3341, 0.9997], ["Ga", 0.3386, 0.669, 0.9999], ["Ga", 0.3357, 0.1675, 0.0007], ["Ga", 0.5035, 0.5048, 0.9987], ["Ga", 0.6697, 0.8396, 0.9993], ["Ga", 0.4988, 0.0008, 0.9998], ["Ga", 0.6689, 0.3339, 0.0072], ["Ga", 0.8356, 0.6695, 0.9981], ["Ga", 0.838, 0.1683, 0.9994], ["N", 0.1696, 0.6657, 0.0146], ["N", 0.333, 0.9998, 0.0146], ["N", 0.1701, 0.1692, 0.0147], ["N", 0.3362, 0.5004, 0.0144], ["N", 0.5019, 0.8363, 0.0146], ["N", 0.5026, 0.3363, 0.0143], ["N", 0.6701, 0.6711, 0.0132], ["N", 0.839, 0.0027, 0.0139], ["N", 0.6703, 0.1673, 0.0147], ["N", 0.8363, 0.5019, 0.0142], ["N", 0.001, 0.8325, 0.0146], ["N", 0.003, 0.3355, 0.0136], ["Ga", 0.1677, 0.6668, 0.0579], ["Ga", 0.3331, 0.9996, 0.0579], ["Ga", 0.1665, 0.167, 0.0579], ["Ga", 0.3334, 0.5, 0.0577], ["Ga", 0.5001, 0.8333, 0.0578], ["Ga", 0.4985, 0.334, 0.0586], ["Ga", 0.6674, 0.6677, 0.0571], ["Ga", 0.8343, 0.9999, 0.0575], ["Ga", 0.6672, 0.1649, 0.0586], ["Ga", 0.8358, 0.5025, 0.0585], ["Ga", 0.0, 0.8335, 0.0578], ["Ga", 0.0007, 0.3336, 0.0575], ["N", 0.0, 0.5, 0.0723], ["N", 0.1667, 0.8333, 0.0723], ["N", 0.0, 0.0, 0.0723], ["N", 0.1667, 0.3333, 0.0723], ["N", 0.3333, 0.6667, 0.0723], ["N", 0.3333, 0.1667, 0.0723], ["N", 0.5, 0.5, 0.0723], ["N", 0.6667, 0.8333, 0.0723], ["N", 0.5, 0.0, 0.0723], ["N", 0.6667, 0.3333, 0.0723], ["N", 0.8333, 0.6667, 0.0723], ["N", 0.8333, 0.1667, 0.0723], ["Ga", 0.0, 0.5, 0.1161], ["Ga", 0.1667, 0.8333, 0.1161], ["Ga", 0.0, 0.0, 0.1161], ["Ga", 0.1667, 0.3333, 0.1161], ["Ga", 0.3333, 0.6667, 0.1161], ["Ga", 0.3333, 0.1667, 0.1161], ["Ga", 0.5, 0.5, 0.1161], ["Ga", 0.6667, 0.8333, 0.1161], ["Ga", 0.5, 0.0, 0.1161], ["Ga", 0.6667, 0.3333, 0.1161], ["Ga", 0.8333, 0.6667, 0.1161], ["Ga", 0.8333, 0.1667, 0.1161], ["N", 0.1667, 0.6667, 0.1304], ["N", 0.3333, 1.0, 0.1304], ["N", 0.1667, 0.1667, 0.1304], ["N", 0.3333, 0.5, 0.1304], ["N", 0.5, 0.8333, 0.1304], ["N", 0.5, 0.3333, 0.1304], ["N", 0.6667, 0.6667, 0.1304], ["N", 0.8333, 1.0, 0.1304], ["N", 0.6667, 0.1667, 0.1304], ["N", 0.8333, 0.5, 0.1304], ["N", 0.0, 0.8333, 0.1304], ["N", 1.0, 0.3333, 0.1304], ["Ga", 0.1667, 0.6667, 0.1741], ["Ga", 0.3333, 1.0, 0.1741], ["Ga", 0.1667, 0.1667, 0.1741], ["Ga", 0.3333, 0.5, 0.1741], ["Ga", 0.5, 0.8333, 0.1741], ["Ga", 0.5, 0.3333, 0.1741], ["Ga", 0.6667, 0.6667, 0.1741], ["Ga", 0.8333, 1.0, 0.1741], ["Ga", 0.6667, 0.1667, 0.1741], ["Ga", 0.8333, 0.5, 0.1741], ["Ga", 0.0, 0.8333, 0.1741], ["Ga", 1.0, 0.3333, 0.1741], ["N", 0.0, 0.5, 0.1884], ["N", 0.1667, 0.8333, 0.1884], ["N", 0.0, 0.0, 0.1884], ["N", 0.1667, 0.3333, 0.1884], ["N", 0.3333, 0.6667, 0.1884], ["N", 0.3333, 0.1667, 0.1884], ["N", 0.5, 0.5, 0.1884], ["N", 0.6667, 0.8333, 0.1884], ["N", 0.5, 0.0, 0.1884], ["N", 0.6667, 0.3333, 0.1884], ["N", 0.8333, 0.6667, 0.1884], ["N", 0.8333, 0.1667, 0.1884], ["Ga", 0.0, 0.5, 0.2321], ["Ga", 0.1667, 0.8333, 0.2321], ["Ga", 0.0, 0.0, 0.2321], ["Ga", 0.1667, 0.3333, 0.2321], ["Ga", 0.3333, 0.6667, 0.2321], ["Ga", 0.3333, 0.1667, 0.2321], ["Ga", 0.5, 0.5, 0.2321], ["Ga", 0.6667, 0.8333, 0.2321], ["Ga", 0.5, 0.0, 0.2321], ["Ga", 0.6667, 0.3333, 0.2321], ["Ga", 0.8333, 0.6667, 0.2321], ["Ga", 0.8333, 0.1667, 0.2321], ["N", 0.1667, 0.6667, 0.2464], ["N", 0.3333, 1.0, 0.2464], ["N", 0.1667, 0.1667, 0.2464], ["N", 0.3333, 0.5, 0.2464], ["N", 0.5, 0.8333, 0.2464], ["N", 0.5, 0.3333, 0.2464], ["N", 0.6667, 0.6667, 0.2464], ["N", 0.8333, 1.0, 0.2464], ["N", 0.6667, 0.1667, 0.2464], ["N", 0.8333, 0.5, 0.2464], ["N", 0.0, 0.8333, 0.2464], ["N", 1.0, 0.3333, 0.2464], ["H", 0.3333, 1.0, 0.2692], ["H", 0.1667, 0.1667, 0.2692], ["H", 0.3333, 0.5, 0.2692], ["H", 0.5, 0.8333, 0.2692], ["H", 0.6667, 0.6667, 0.2692], ["H", 0.6667, 0.1667, 0.2692], ["H", 0.8333, 0.5, 0.2692], ["H", 0.0, 0.8333, 0.2692], ["H", 1.0, 0.3333, 0.2692], ["O", 0.3306, 0.5081, 0.9067], ["Y", 0.5129, 0.2244, 0.7513], ["Y", 0.5497, 0.686, 0.928], ["Y", 0.5115, 0.1752, 0.8742], ["Hf", 0.9927, 0.8279, 0.6915], ["Hf", 0.6896, 0.9886, 0.8673], ["O", 0.0526, 0.8429, 0.9075], ["Hf", 0.0436, 0.6517, 0.8258], ["O", 0.159, 0.8208, 0.9596], ["O", 0.1784, 0.1405, 0.9079], ["O", 0.5052, 0.9849, 0.8521], ["Hf", 0.3332, 0.3202, 0.693], ["Y", 0.3358, 0.8181, 0.8843], ["O", 0.6779, 0.6738, 0.8944], ["O", 0.0518, 0.3538, 0.9019], ["O", 0.3248, 0.6621, 0.67], ["O", 0.1847, 0.8221, 0.8479], ["O", 0.7009, 0.3534, 0.8504], ["O", 0.833, 0.6611, 0.6693], ["O", 0.1683, 0.3359, 0.9576], ["Y", 0.1314, 0.0301, 0.7588], ["O", 0.85, 0.6561, 0.9583], ["O", 0.1596, 0.3286, 0.67], ["O", 0.3223, 0.1758, 0.6672], ["O", 0.9812, 0.9673, 0.8427], ["O", 0.6441, 0.6417, 0.7193], ["O", 0.1517, 0.8319, 0.6685], ["O", 0.3504, 0.4931, 0.7956], ["O", 0.3416, 0.6542, 0.959], ["O", 0.1668, 0.6387, 0.726], ["Hf", 0.0473, 0.6781, 0.7509], ["O", 0.1846, 0.2023, 0.7262], ["O", 0.1388, 0.8687, 0.7275], ["Hf", 0.1775, 0.5114, 0.9367], ["O", 0.0384, 0.0108, 0.9591], ["O", 0.6729, 0.3533, 0.6676], ["Hf", 0.8328, 0.8096, 0.8197], ["O", 0.8419, 0.1591, 0.8481], ["O", 0.0104, 0.4967, 0.6672], ["O", 0.4359, 0.8509, 0.7915], ["O", 0.6619, 0.8614, 0.9588], ["O", 0.5254, 0.3609, 0.8965], ["O", 0.6777, 0.1547, 0.8985], ["Hf", 0.5038, 0.6724, 0.6944], ["Y", 0.3448, 0.9596, 0.8115], ["Y", 0.585, 0.9514, 0.7553], ["O", 0.3454, 0.1483, 0.8404], ["O", 0.1581, 0.6376, 0.9064], ["Y", 0.1523, 0.9986, 0.8697], ["O", 0.3398, 0.169, 0.9596], ["O", 0.4968, 0.0515, 0.7251], ["O", 0.5624, 0.5007, 0.8372], ["O", 0.3304, 0.0619, 0.7731], ["O", 0.1273, 0.7833, 0.79], ["O", 0.4796, 0.8014, 0.721], ["Hf", 0.6832, 0.5225, 0.8756], ["O", 0.0286, 0.3503, 0.7243], ["O", 0.8327, 0.1561, 0.6678], ["Y", 0.9967, 0.1463, 0.9284], ["O", 0.9401, 0.5124, 0.7817], ["Y", 0.8637, 0.3404, 0.8776], ["Hf", 0.6583, 0.0246, 0.935], ["O", 0.5047, 0.3568, 0.7164], ["Y", 0.4811, 0.7035, 0.8121], ["Hf", 0.8601, 0.3019, 0.7554], ["Y", 0.7152, 0.4417, 0.8054], ["Hf", 0.2051, 0.4738, 0.8687], ["Y", 0.0084, 0.1633, 0.8187], ["O", 0.017, 0.5165, 0.9581], ["O", 0.8358, 0.1605, 0.9582], ["Hf", 0.7769, 0.7666, 0.7507], ["O", 0.7823, 0.1186, 0.7316], ["O", 0.6836, 0.2272, 0.7798], ["Hf", 0.9823, 0.6593, 0.9292], ["O", 0.515, 0.0266, 0.9598], ["O", 0.9301, 0.9428, 0.786], ["O", 0.9933, 0.9851, 0.6684], ["O", 0.6849, 0.8425, 0.8377], ["O", 0.3233, 0.4906, 0.7155], ["O", 0.203, 0.3198, 0.8465], ["O", 0.6483, 0.8023, 0.7744], ["Y", 0.3666, 0.3365, 0.9282], ["O", 0.5365, 0.8628, 0.904], ["Y", 0.2044, 0.3769, 0.7585], ["Y", 0.3331, 0.8676, 0.7], ["O", 0.7915, 0.6613, 0.7852], ["Hf", 0.3734, 0.3401, 0.8176], ["Y", 0.961, 0.1287, 0.7007], ["O", 0.7506, 0.3664, 0.7254], ["Y", 0.6651, 0.1679, 0.6905], ["O", 0.9254, 0.9255, 0.725], ["O", 0.8493, 0.5212, 0.8989], ["O", 0.4888, 0.4955, 0.6686], ["O", 0.8719, 0.652, 0.8388], ["O", 0.3313, 0.0095, 0.9011], ["O", 0.0461, 0.4924, 0.8469], ["Hf", 0.1971, 0.9927, 0.9371], ["O", 0.5112, 0.3528, 0.7875], ["O", 0.8833, 0.6567, 0.7261], ["O", 0.8105, 0.0153, 0.9036], ["O", 0.5031, 0.5042, 0.9581], ["Hf", 0.149, 0.4964, 0.6931], ["O", 0.6406, 0.8081, 0.6673], ["O", 0.1998, 0.2142, 0.7904], ["Hf", 0.7023, 0.4943, 0.7001], ["O", 0.9949, 0.2827, 0.7821], ["O", 0.489, 0.999, 0.6666], ["O", 0.342, 0.6593, 0.8523]]}, "definitions": "The barrier for holes is the channel's valence edge less the insulator's, and that for electrons is the insulator's conduction edge less the channel's. By our own rule, the glass's valence edge passes over one filled level for every 20 anions, which in oxides usually puts it 0.2 to 0.7 eV under the highest, and with nitrogen can put it further. Its conduction edge passes over up to as many empty levels that are spread over fewer than ten atoms.", "run_times": ["r²SCAN and HSE06 on the channel's crystal (4 atoms): 11 s on 16 vCPUs (Intel Xeon).", "melt, quench and vibrations of the glass with PET-MAD, 6 runs (99 atoms): 831 to 927 s each on 4 vCPUs (Intel Xeon).", "r²SCAN relaxation of the glass in the DFT code, 6 runs (99 atoms): 112 to 301 s each on 16 vCPUs (AMD EPYC, Intel Xeon).", "levels of the glass in the DFT code, once with HSE06 and twice with dielectric-dependent PBE0, 6 runs (99 atoms): 342 to 863 s each on 16 vCPUs (AMD EPYC, Intel Xeon).", "melt and quench of the insulator on the channel with PET-MAD, 10 runs (276 atoms): 702 to 2,111 s each on 16 vCPUs (AMD EPYC, Intel Xeon).", "r²SCAN relaxation of the stack in the DFT code, 10 runs (366 atoms): 474 to 1,576 s each on 16 vCPUs (AMD EPYC, Intel Xeon)."]}